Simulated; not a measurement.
{"formula": "BaCaHfSnO6", "space_group": "F-43m", "property": "orbital make-up of the electronic states", "method": {"name": "r²SCAN, with Löwdin's projections of the states", "program": "our DFT code", "known_error": "In our tests on 61 crystals, our DFT code and VASP agreed within 0.05 eV on a centre and 1 point on a share nine times in ten, but another choice of orbitals often changes a share by 10 to 60% of itself, and typically moves a centre by 0.1 eV, or by 0.3 for an early metal's d and 0.7 for a metal's p."}, "notes": ["Our DFT code projects the states on free atoms' orbitals, made orthogonal by Löwdin's method, and our own script averages over energy, so counts and shares are approximate.", "A shell's centre is the mean energy of the middle 80% of its filled states, over all its element's atoms, and its marks are the means around their 10% and 90% points. Its count includes its share of the bonds, so a formally empty shell has one too.", "What a shell has below the lowest energy that is counted, as in the 2s bands of N, O and F, is left out, so its count can be short.", "Energies are from the valence-band top, and states are counted down to −12 eV, or −17 for Ba 5p and Sn 5s. A shell may have gaps between its marks, so its centre is a mean and needn't be a level. Weight in a distant band can pull a mark far out, and the centre too.", "The shares of the highest filled and the lowest empty state are means over any states that are degenerate with them. Those within 0.3 eV can differ, since a flatter band nearby can outweigh that state.", "The empty d shells of Ba and Ca are projected on for the shares, and not for the counts.", "The d shells of Ba and Ca are wide enough to take in part of the neighbours' states, so their weight in the filled states can be too high.", "These states are calculated without spin–orbit coupling, which would split Ba 5p, Hf 5d and Sn 5p.", "The remaining notes are on the crystal's structure and ground state.", "The gap in r²SCAN is typically 20 to 30% too narrow, by our tests."], "caution": "Some of these results are doubtful; see the notes after them.", "structure": {"cell": {"a": 8.205}, "sites": [["Ba", "4a", 0, 0, 0], ["Ca", "4b", 0.5, 0.5, 0.5], ["Hf", "4c", 0.25, 0.25, 0.25], ["Sn", "4d", 0.75, 0.75, 0.75], ["O", "24g", -0.0009, 0.25, 0.25]], "relaxed_in": "r²SCAN", "starting_structure": "a calculated one from the Alexandria database"}, "values": {"filled_shells": {"Ba 5p": {"electrons_per_atom": 5.9, "centre_eV": -10.28, "lower_mark_eV": -10.5, "upper_mark_eV": -8.8}, "Hf 5d": {"electrons_per_atom": 1.9, "centre_eV": -2.95, "lower_mark_eV": -5.1, "upper_mark_eV": -1.7}, "Sn 5s": {"electrons_per_atom": 0.6, "centre_eV": -6.32, "lower_mark_eV": -6.6, "upper_mark_eV": -5.6}, "Sn 5p": {"electrons_per_atom": 0.9, "centre_eV": -3.84, "lower_mark_eV": -4.8, "upper_mark_eV": -2.1}, "O 2p": {"electrons_per_atom": 5.1, "centre_eV": -1.85, "lower_mark_eV": -4.3, "upper_mark_eV": -0.5}}, "shares_within_0.3_eV_of_the_valence_band_top_percent": {"O 2p": 97, "Ca 3d": 1, "Ba 5d": 1, "the rest": 1}, "shares_within_0.3_eV_of_the_conduction_band_bottom_percent": {"Sn 5s": 13, "O 2p": 9, "the rest": 78}, "shares_of_the_highest_filled_state_percent": {"O 2p": 99, "the rest": 1}, "shares_of_the_lowest_empty_state_percent": {"Sn 5s": 12, "O 2p": 6, "the rest": 81}}, "ground_state": {"method": "r²SCAN", "program": "our DFT code", "energy_above_hull_meV_per_atom": 90, "magnetic_order": "none"}, "notes_on_the_results": {"notes": ["The highest energy at which Ba 5p holds most of the states is −9.98 eV, and the next band begins 0.20 eV above that.", "The rest of the states lies in shells that aren't named, such as most elements' outer s, or in no orbital, as between the atoms. At the conduction-band bottom it is so large that the named shells are a poor description. Most metals' empty p shells aren't projected on, so their neighbours' counts and shares take in part of that weight."]}, "run_times": {"this_property": ["Our DFT code, r²SCAN single point with density of states, 2 runs (10 atoms, 6×6×6 k-mesh, 12×12×12 k-mesh for the density of states): 9 to 10 s each on 16 vCPUs (AMD EPYC).", "Of these, the runs added for the analysis of the shells (methods run: r²SCAN) used 2.7 vCPU-minutes.", "Of these, the runs added for the analysis of the band edges (methods run: r²SCAN) used 2.4 vCPU-minutes.", "A calculation may also rest on runs that weren't added for it."]}}